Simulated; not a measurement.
{"formula": "NaNdTiO4", "space_group": "P4/nmm", "property": "point defect", "of": {"defect": "O vacancy", "site": ["O", "2c", 0.25, 0.25, 0.9071]}, "method": {"name": "DD-RSH-CAM supercell at one k-point, with the atoms held where r²SCAN left them after a search in PBEsol, and corrected for its size", "program": "VASP 6.6.1, with our DFT code for the band gap and the permittivities, and pydefect 0.10.1 for the correction", "known_error": "Seven anion vacancies' levels were 0.2 eV from measured ones on average."}, "notes": ["Charges from +2 to −2 were calculated, in a supercell of 112 atoms whose images lie 10.5 Å apart. There, at one mean-value k-point, away from Γ, VASP relaxed twelve defect structures with PBEsol, and then, with r²SCAN, the best at each charge that the defect held. A relaxation stops, often at its first step in the second functional, once it is predicted to gain under 4 meV more in the first or 8 meV in the second, and that gain is counted. One that runs out of steps may have up to 50 meV left. The size correction (after Kumagai and Oba) uses a static permittivity of 11 to 29 by axis. Of three sites it is on the one that is lowest at a charge of +2, by 0.06 and 0.42 eV in PBEsol. Its other charges were started only there, and on another site its levels may differ.", "The remaining notes are on the crystal's structure and ground state.", "Nd is calculated as trivalent, with its 4f electrons held in the core, so their moment and levels are left out. Its PAW file is pslibrary's, regenerated with an added f projector that was set by agreement with VASP.", "The gap in r²SCAN is usually too narrow, but the 4f levels that are left out, above all Pr's and Tb's, can really lie inside a wide gap, and make the real one narrower still."], "caution": "Some of these results are doubtful; see the notes after them.", "values": {"host_band_gap_eV": 6.0, "stable_charges": [2, 1, 0], "transition_levels": [{"charges": "+2/+1", "above_valence_band_eV": 4.38, "below_conduction_band_eV": 1.62}, {"charges": "+1/0", "above_valence_band_eV": 4.97, "below_conduction_band_eV": 1.03}]}, "structure": {"origin_choice": 2, "cell": {"a": 3.722, "c": 13.024}, "sites": [["Na", "2c", 0.25, 0.25, 0.0825], ["Nd", "2c", 0.25, 0.25, 0.3912], ["Ti", "2c", 0.25, 0.25, 0.773], ["O", "2c", 0.25, 0.25, 0.5704], ["O", "2c", 0.25, 0.25, 0.9071], ["O", "4f", 0.75, 0.25, 0.2645]], "relaxed_in": "r²SCAN", "starting_structure": "a calculated one from the Materials Project"}, "ground_state": {"method": "r²SCAN", "program": "our DFT code", "energy_above_hull_meV_per_atom": 0, "magnetic_order_without_4f_moments": "none"}, "notes_on_the_results": {"notes": ["The perfect crystal gains by a distortion that a defect or a carrier set off in another calculation, so it is probably unstable at 0 K, and these numbers are for the undistorted form.", "VASP then ran DD-RSH-CAM on four of the defect's structures and on the perfect cell, with the atoms held. Those are the states that were stable in r²SCAN or might become so, and the hybrid hasn't tested any other charge. The valence-band top is the perfect cell's highest level, moved by r²SCAN's step from its k-point to the true top, and the gap of 6.0 eV is DD-RSH-CAM's by our DFT code. The 4f electrons of Nd are held in the core, so any band edge, level or trapping that they would bring is left out. DD-RSH-CAM's share of exact exchange falls from 100% at short range to 24% at long range, which is the inverse of the crystal's electronic permittivity, and is half way between at 0.4 Å. Where a band edge is made of d levels whose shell isn't full, DD-RSH-CAM's gap can be far too wide: by 1 to 3 eV in the monoxides from MnO to NiO (Liu et al., 2020, J. Phys.: Condens. Matter 32, 015502). In our tests it is 0.7 eV too wide in TiO₂, whose shell is empty, and in LiCoO₂, whose cobalt has no moment, it is 6.5 eV where HSE06 gives 4.2.", "As the Fermi level rises through the gap, the defect's charge goes from +2 to +1, then 0. (+2/+1) lies 4.38 eV above the valence-band top and 1.62 eV below the conduction-band bottom. (+1/0) lies 4.97 eV above the valence-band top and 1.03 eV below the conduction-band bottom. No negative state was found to be stable in the gap.", "Counting from the valence-band top, the study from r²SCAN's energies, in HSE06's gap of 4.3 eV, has (+2/+1) at 3.55 eV; (+1/0) at 3.75 eV. That puts (+2/+1) 0.73 eV and (+1/0) 0.54 eV below HSE06's conduction-band bottom.", "At a charge of +2, its nearest Ti (at first 1.75 Å away) moves about 0.7 Å outwards. At a charge of +1, with one unpaired electron and 91% of the atoms' spin on one Ti, its nearest Ti (at first 1.75 Å away) moves about 0.5 Å outwards. At a charge of 0, its nearest Ti (at first 1.75 Å away) moves about 0.05 Å inwards.", "At a charge of 0, DD-RSH-CAM leaves a force of 1.3 eV/Å, net of any in the perfect cell, on an atom, so that state might gain up to some tenths of an eV by relaxing."]}, "run_times": {"this_property": ["Our DFT code, r²SCAN DFPT permittivity and Born charges with their ground state (14 atoms, 50 k-points, 144-point k-mesh for the field's response in a reduced basis, 288-point k-mesh for the sum of the electric susceptibility): 93 s on 16 vCPUs (AMD EPYC).", "Our DFT code, RPA@r²SCAN dielectric matrix at one q-point with its ground state (14 atoms, 9 k-points, 753 empty bands, 150 eV screening cutoff): 8 s on 16 vCPUs (AMD EPYC).", "Our DFT code, DD-RSH-CAM single point (14 atoms, 36 k-points): 15 s on 16 vCPUs (AMD EPYC).", "Our DFT code, DD-RSH-CAM's screened stand-in single point with band energies (14 atoms, 36 k-points, bands at 1 k-point): 30 s on 16 vCPUs (AMD EPYC).", "Our DFT code, r²SCAN single point (14 atoms, 50 k-points): 7 s on 4 vCPUs (AMD EPYC).", "Our DFT code, HSE06 single point with band energies (14 atoms, 36 k-points, bands at 1 k-point): 48 s on 16 vCPUs (AMD EPYC).", "Our DFT code, r²SCAN single point with band energies (14 atoms, 128 k-points, bands at 4 k-points): 8 s on 4 vCPUs (AMD EPYC).", "Our DFT code, r²SCAN DFPT Γ-point phonons, permittivity and Born charges with their ground state (14 atoms, 50 k-points, 144-point k-mesh for the field's response in a reduced basis, 288-point k-mesh for the sum of the electric susceptibility): 3.0 min on 16 vCPUs (AMD EPYC).", "pydefect, finite-size charge corrections, 22 runs: 2 to 13 s each on 4 vCPUs, summing to 84 s.", "Its runs, timed or not, include those on the perfect crystal, and the semilocal search for the defect's structures."]}}